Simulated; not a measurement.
{"formula": "Ca6SnGe2", "space_group": "Immm", "property": "relaxed structure and formation energy", "method": {"name": "r²SCAN", "program": "dft", "known_error": "On alloys and other crystals with few anions or none in our tests, it missed measured formation enthalpies by 0.05 eV per atom and volumes by 1.5% on average. Its competing phases and elements may have used any of our builds. Put on one zero, their energies agreed within 0.13 meV per atom in nine of ten, but about one magnetic run in fifty ended in another state."}, "notes": ["A learned potential took the relaxation's first steps, and DFT finished it. No distortion of lower symmetry was looked for, except any that an order of spins or orbitals brings, so the crystal may be unstable against one.", "The values with spin–orbit coupling rest on a further run, with no atom moved and the spins started along c. All the others leave it out.", "The hull is built from a list of measured and predicted phases of these elements, in the same method. Most of those were relaxed by a learned potential and then loosely by DFT, which in a few left the potential's cell as it was.", "The states at the Fermi level are averaged over about 0.1 eV.", "A label such as Ca1 counts that element's sites, in the structure's order.", "The formation energy is relative to fcc Ca, grey Sn and diamond Ge.", "Our list of phases has no other structure of this formula, so none was compared.", "r²SCAN puts grey tin, the reference for Sn, about 0.1 eV per atom too far below white tin, the metal (against the real difference in Mehl et al., arXiv:2010.07168). So a metal's formation energy can be about 0.1 eV too high for each Sn atom, as our fit to measured intermetallics also finds, with a wide scatter. That changes its energy above the hull only where elemental Sn is a competing phase."], "caution": "Some of these results are doubtful; see the notes after them.", "values": {"formation_energy_eV_per_atom": -0.644, "energy_above_hull_meV_per_atom": 93, "cohesive_energy_eV_per_atom": 3.26, "band_gap_eV": 0.0, "states_at_fermi_level_per_eV_per_atom": 0.2, "unenhanced_sommerfeld_coefficient_mJ_per_K2_per_mol_of_atoms": 0.46, "density_g_per_cm3": 3.13, "volume_Å3_per_atom": 29.77, "magnetic_order": "ferromagnetic", "kind_of_order_is_decided_in_this_method": false, "net_moment_μB_per_formula_unit": 1.84, "formation_energy_with_spin_orbit_eV_per_atom": -0.645, "band_gap_with_spin_orbit_eV": 0.0, "states_at_fermi_level_with_spin_orbit_per_eV_per_atom": 0.2, "dimensions_of_bonding": 3, "is_polar": false, "nearest_neighbours_Å": {"Ge–Ge": 2.58, "Ca–Ge": 2.97, "Ca–Sn": 3.28}, "neighbours": {"Ca1": "2 Ge at 2.97 and 3.38 Å, 2 Sn at 3.32 and 3.44 Å and 8 Ca at 3.64 to 3.81 Å", "Ca2": "3 Ge (1 at 2.97 and 2 at 3.07 Å), 1 Sn at 3.55 Å and 8 Ca at 3.62 to 3.81 Å", "Ca3": "3 Ge (2 at 3.10 and 1 at 3.15 Å), 2 Sn at 3.28 and 3.88 Å and 7 Ca (1 at 3.63, 2 at 3.73 and 4 at 3.81 Å)", "Sn1": "8 Ca (4 at 3.28 and 4 at 3.32 Å) and 2 Ge at 3.38 Å", "Sn2": "12 Ca (4 at 3.44, 4 at 3.55 and 4 at 3.88 Å) [icosahedron]", "Ge1": "8 Ca (2 at 2.97, 4 at 3.07 and 2 at 3.15 Å), 1 Ge at 3.34 Å and 1 Sn at 3.38 Å", "Ge2": "1 Ge at 2.58 Å and 8 Ca (2 at 2.97, 4 at 3.10 and 2 at 3.38 Å)"}, "lowest_mixture_of_other_formulas": [{"formula": "Ca2Ge", "space_group": "Pnma", "share_of_atoms": 0.667, "formation_energy_eV_per_atom": -0.723, "structure_is_from": "the Materials Project"}, {"formula": "Ca2Sn", "space_group": "Pnma", "share_of_atoms": 0.333, "formation_energy_eV_per_atom": -0.766, "structure_is_from": "the Materials Project"}], "energy_above_that_mixture_meV_per_atom": 93}, "structure": {"cell": {"a": 9.78, "b": 10.096, "c": 10.855}, "sites": [["Ca", "8l", 0, 0.1997, 0.2433], ["Ca", "8m", 0.3121, 0, 0.3335], ["Ca", "8n", 0.2797, 0.1798, 0], ["Sn", "2a", 0, 0, 0], ["Sn", "2c", 0.5, 0.5, 0], ["Ge", "4g", 0, 0.3348, 0], ["Ge", "4j", 0.5, 0, 0.1186]], "relaxed_in": "r²SCAN", "before_relaxation": {"source": "a calculated one from the Alexandria database", "space_group": "Immm", "cell": {"a": 9.837, "b": 10.075, "c": 10.915}, "sites": [["Ca", "8l", 0, 0.2005, 0.2437], ["Ca", "8m", 0.3088, 0, 0.3313], ["Ca", "8n", 0.2797, 0.1821, 0], ["Sn", "2a", 0, 0, 0], ["Sn", "2c", 0.5, 0.5, 0], ["Ge", "4g", 0, 0.3387, 0], ["Ge", "4j", 0.5, 0, 0.1189]]}}, "notes_on_the_results": {"notes": ["The magnetic order is undecided, since a rougher run with opposed spins, which are slight within the atomic spheres, ended near or below parallel spins and wasn't followed up. DFT often gives a metal weak moments that the real one lacks, so this one's may not be real.", "Its electrons could fill whole bands, but these overlap the next by at least 0.94 eV."]}, "run_times": {"relaxation_and_ground_state": ["The learned potential PET-MAD, first guess at the structure, which DFT may not use (18 atoms): 9 s on 4 vCPUs (AMD EPYC).", "r²SCAN single point, 2 runs (18 atoms): 10 s (72 k-points, light settings) and 16 s (3×3×3 k-mesh, spin-polarised) on 4 vCPUs (AMD EPYC).", "r²SCAN single point, 11 runs (18 atoms): from 15 s (72 k-points, spin-polarised, light settings) to 2.6 min (192 k-points, spin-polarised) on 16 vCPUs (Intel Xeon), summing to 8.0 min.", "r²SCAN relaxation, 2 runs (18 atoms, 72 k-points): 41 s (spin-polarised, 5 steps) and 44 s (10 steps) on 16 vCPUs (Intel Xeon).", "r²SCAN single point with band energies (18 atoms, 192 k-points, bands at 90 k-points, spin-polarised): 69 s on 16 vCPUs (Intel Xeon).", "r²SCAN single point with density of states (18 atoms, 32 k-points, 256-point k-mesh for the density of states, spin-polarised): 36 s on 16 vCPUs (Intel Xeon).", "r²SCAN+SOC single point with density of states (18 atoms, 32 k-points, 256-point k-mesh for the density of states): 4.9 min on 16 vCPUs (Intel Xeon).", "Together these used 4.3 vCPU-hours."]}}